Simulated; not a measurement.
{"formula": "MnCr4Te8", "space_group": "R-3m", "property": "band gap", "method": {"name": "HSE06, without phonons or spin–orbit coupling", "program": "dft", "known_error": "In our tests HSE06 left no gap in two magnets that are measured to have one of about 1 eV or more."}, "notes": ["The calculation keeps the crystal's symmetry, so it could miss a gap that needs orbitals or charges to order, or atoms to pair.", "The remaining notes are on the crystal's structure and ground state.", "r²SCAN+rVV10 can give a metal moments that are too large, or that the real one lacks, and can choose the wrong order."], "values": {"band_gap_eV": 0.0}, "structure": {"cell": {"a": 7.777, "c": 19.468}, "sites": [["Mn", "3a", 0, 0, 0], ["Cr", "3b", 0, 0, 0.5], ["Cr", "9d", 0.5, 0, 0.5], ["Te", "6c", 0, 0, 0.2465], ["Te", "18h", 0.1657, 0.8343, 0.0868]], "relaxed_in": "r²SCAN+rVV10", "starting_structure": "a calculated one from the Alexandria database"}, "ground_state": {"method": "r²SCAN+rVV10", "program": "dft", "energy_above_hull_meV_per_atom": 24, "band_gap_eV": 0.0, "band_gap_with_spin_orbit_eV": 0.0, "magnetic_order": "ferromagnetic"}, "notes_on_the_results": {"notes": ["Neither spin has a gap at the Fermi level in HSE06."]}, "run_times": {"this_property": ["HSE06 single point with band energies (13 atoms, 4×4×4 k-mesh, bands at 4 k-points, spin-polarised): 2.4 min on 16 vCPUs (AMD EPYC).", "HSE06 single point with band energies (13 atoms, 4×4×4 k-mesh, bands at 4 k-points, spin-polarised): 73 s on 32 vCPUs (AMD EPYC).", "PBEsol+U single point, 6 runs (13 atoms, 2×2×2 k-mesh, spin-polarised): 9 to 14 s each on 4 vCPUs (AMD EPYC), summing to 70 s.", "PBEsol+U search for the lowest filling of the orbitals (13 atoms, 2×2×2 k-mesh, spin-polarised, light settings): 2.0 min on 4 vCPUs (AMD EPYC).", "Together these used 90 vCPU-minutes."]}}